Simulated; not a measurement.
{"material": "amorphous SiO₂/largely crystalline HfO₂ with an oxide layer of 75% Eu and 25% Pr", "family": "dipole layers between amorphous silica and largely crystalline hafnia", "design": {"dopant": "Eu", "codopant": "Pr", "share": 25}, "added_cations_1e14_per_cm2": {"Eu": 5.44, "Pr": 1.81}, "method": "Learned potentials made this structure. NEP89 quenched the two films, and PET-MAD relaxed them, and then, with every mass set to 25 u, melted the middle of the stack at 5000 K, held it at 3200 K for 4.5 ps, cooled it to 1400 K in 9 ps and then to 100 K, and relaxed it. r²SCAN in VASP at 420 eV (PAW, Γ point, dipole correction) then relaxed it for up to 12 steps, towards 0.12 eV/Å. Atoms tagged 0 stayed where the potentials put them, and those tagged 2 moved as one body. A threshold shift is the vacuum step of a blank, which is the same stack with a layer of HfO₂, less this stack's. The learned potential is poor for open 4f shells, so it melted Y in place of Eu, and only the DFT relaxation tells the two apart. There Eu is trivalent, with its 4f electrons held in the core, so their levels are left out of the gap. The learned potential is poor for open 4f shells, so it melted La in place of Pr, and only the DFT relaxation tells the two apart. There Pr is trivalent, with its 4f electrons held in the core, so their levels are left out of the gap. Our DFT code has no PAW file of Eu, Gd or Yb with 4f in the core, so VASP calculated these cells. The undoped ones are our DFT code's.", "check_against_measurements": "This method missed its check: for six elements, differences between mean shifts were 0.32 V off, where 0.25 was allowed and predicting no change gives 0.44. That supports a large change's direction, and not its size. The other quantities are unchecked. No measured shift was compared for Eu. No measured shift was compared for Pr.", "limits": "There is no silicon channel, gate metal or fixed charge, and the layer was put at the interface by hand. The potentials have no explicit long-range electrostatics. PET-MAD's energies favour large dipoles more than r²SCAN's do, so it probably exaggerates differences between layers. The slab's free faces can set its gap. The melt's height is fixed by an assumed volume for each oxide, which the added thickness mostly repeats.", "note": "This is one small glass. Its step scatters from glass to glass by 0.6 to 1.2 V, depending on the layer, so only the mean of many is a prediction. A state's shares are of its weight inside VASP's PAW spheres, and another division would give other shares.", "caution": "Some of these results are doubtful; see the notes after them.", "zero_of_the_shifts": "The blank only adds HfO₂ to HfO₂, which should shift nothing, yet its vacuum step lies 0.26 ± 0.05 V from that of the stack with no layer, for an unknown cause. So the zero of these shifts is unsure by about that much, and those from the blank were mostly more negative than the measured ones.", "threshold_shift_of_all_cells_V": {"mean": -0.383, "standard_error": 0.066, "cells": 128, "mean_from_the_stack_with_no_layer": -0.118}, "r2SCAN": {"vacuum_step_hafnia_less_silica_eV": -0.518, "slab_gap_eV": 4.179, "highest_filled_state_shares": {"Si": 0.0, "O": 0.8, "Hf": 0.02, "Pr": 0.0, "Eu": 0.18}, "lowest_empty_state_shares": {"Si": 0.12, "O": 0.31, "Hf": 0.28, "Pr": 0.01, "Eu": 0.27}, "threshold_shift_V": -0.886, "largest_force_left_eV_per_angstrom": 0.064, "dopants": {"Eu": {"effective_coordination_number": 5.18, "oxygen_bond_angstrom": 2.298, "share_of_its_oxygens_on_Si": 0.41, "share_of_its_oxygens_on_Hf": 0.59}, "Pr": {"effective_coordination_number": 5.05, "oxygen_bond_angstrom": 2.395, "share_of_its_oxygens_on_Si": 0.2, "share_of_its_oxygens_on_Hf": 0.7}}, "Si_O_Si_bridges": 43, "oxygens_on_one_Si": 10, "O_O_bonds": 0}, "structure_from_the_learned_potentials": {"cell_angstrom": [10.5, 10.5, 29.0], "elements": "Si O Si O O Si Si O Si O O O O Si O Si O O O O Si O Si O O Si Si Si O O O O Si O O Si O O O Si O O O Si O Si O O O O O O O Si Si O O O O O O O Si Si Si O Si O O Si O O O Hf O O O Hf Hf O Hf O O O O O O O O O O Hf O O O Hf O O O Hf O O O O O Hf O O O Hf O Hf O Hf Hf O Hf O O O O O Hf Hf O Hf Hf O O O Hf O Hf Hf O O Hf O O O Hf O Hf Hf O O Pr Eu O O O Eu O Eu Eu O O Eu O O O Pr Eu O", "tags": "00001100011011111111101000011110101011010100110101001100111000000000110012211121221212212221111111212211222122122122121112221111221221122122211111111111111111111111", "positions_angstrom": [[4.75, 7.036, 8.459], [2.42, 5.132, 5.713], [0.911, 1.338, 5.978], [9.968, 1.146, 5.209], [4.295, 2.318, 10.821], [7.14, 5.484, 9.13], [4.015, 5.354, 6.091], [6.361, 6.863, 8.669], [9.177, 10.267, 5.642], [10.055, 8.24, 9.311], [7.867, 1.222, 12.11], [8.077, 5.046, 7.812], [1.847, 4.105, 12.716], [3.566, 0.991, 10.166], [5.995, 4.465, 9.863], [9.568, 8.831, 10.698], [3.304, 4.625, 9.987], [7.673, 6.384, 12.748], [4.245, 0.917, 8.714], [2.063, 8.796, 9.303], [1.867, 4.702, 9.225], [4.184, 5.686, 7.7], [3.122, 8.578, 10.539], [8.884, 2.545, 7.924], [4.571, 6.675, 5.303], [6.017, 2.934, 6.066], [1.333, 4.062, 6.307], [7.117, 0.084, 11.266], [2.368, 7.989, 11.823], [10.412, 4.242, 16.271], [3.781, 10.035, 10.858], [9.097, 10.41, 7.282], [8.868, 6.092, 11.73], [2.568, 8.235, 5.322], [1.938, 1.206, 10.338], [8.727, 3.839, 6.951], [8.129, 9.442, 10.597], [6.613, 0.857, 9.838], [7.56, 3.459, 5.861], [0.491, 2.757, 16.387], [10.188, 4.301, 6.313], [2.941, 7.514, 16.486], [1.618, 2.688, 5.472], [0.97, 7.788, 8.675], [1.391, 6.247, 8.96], [0.448, 0.99, 10.908], [4.386, 8.223, 7.399], [0.129, 2.183, 11.989], [6.209, 0.022, 7.318], [9.844, 0.924, 9.734], [0.701, 8.116, 7.14], [10.209, 9.089, 5.122], [0.791, 4.02, 10.227], [0.552, 3.808, 11.827], [6.171, 10.5, 5.688], [0.667, 1.459, 7.578], [8.262, 5.816, 10.256], [4.68, 4.373, 12.258], [4.166, 7.457, 9.916], [5.818, 1.536, 5.226], [7.659, 10.104, 5.112], [1.819, 3.884, 7.828], [4.148, 8.184, 5.776], [5.887, 1.155, 8.428], [1.2, 8.951, 5.836], [4.926, 4.071, 5.673], [9.696, 1.158, 8.168], [5.078, 9.391, 5.187], [9.82, 4.844, 12.177], [4.615, 3.937, 10.694], [1.77, 10.483, 5.848], [5.759, 2.565, 7.637], [4.598, 10.311, 18.173], [4.289, 2.532, 23.464], [0.288, 9.536, 21.875], [6.712, 6.257, 15.392], [9.3, 1.459, 19.333], [5.731, 9.601, 19.666], [6.955, 7.782, 22.361], [1.144, 2.346, 17.826], [4.291, 6.031, 23.463], [3.146, 0.783, 23.886], [9.732, 9.637, 18.038], [5.588, 7.781, 23.833], [1.321, 0.716, 20.218], [0.291, 6.034, 21.875], [5.539, 9.535, 21.877], [7.366, 0.559, 15.783], [0.336, 4.282, 23.83], [8.065, 2.532, 22.072], [8.067, 6.033, 22.07], [5.549, 10.428, 16.403], [6.921, 7.916, 20.15], [1.592, 7.679, 20.27], [6.672, 4.366, 20.207], [5.78, 6.213, 19.611], [1.904, 9.215, 18.286], [4.178, 1.08, 15.517], [8.395, 4.282, 23.883], [0.164, 5.783, 19.794], [5.536, 2.534, 21.877], [3.147, 7.783, 23.885], [4.46, 7.939, 19.723], [5.429, 8.69, 15.608], [0.286, 2.531, 21.873], [9.54, 2.531, 23.46], [3.144, 4.283, 23.888], [5.079, 4.266, 15.352], [5.586, 4.281, 23.833], [9.543, 9.531, 23.464], [6.766, 0.855, 20.222], [9.54, 6.031, 23.46], [0.339, 0.783, 23.832], [8.529, 0.699, 17.505], [1.704, 4.283, 22.36], [2.817, 9.533, 22.073], [4.59, 6.289, 15.79], [5.539, 6.032, 21.876], [1.383, 6.065, 18.26], [7.115, 9.612, 18.0], [1.486, 4.251, 20.277], [8.397, 0.784, 23.888], [4.291, 9.533, 23.462], [6.954, 0.782, 22.362], [7.391, 2.453, 17.826], [0.506, 9.362, 19.671], [8.394, 7.871, 18.167], [4.729, 6.741, 13.786], [2.814, 2.533, 22.075], [2.818, 6.031, 22.073], [7.663, 2.678, 19.734], [5.587, 0.784, 23.835], [1.703, 0.782, 22.358], [2.904, 7.426, 18.499], [7.219, 6.226, 18.25], [8.066, 9.533, 22.079], [1.705, 7.782, 22.359], [4.496, 6.003, 18.045], [8.396, 7.78, 23.887], [0.338, 7.784, 23.831], [6.953, 4.282, 22.359], [9.463, 4.083, 19.526], [0.194, 8.793, 13.475], [0.515, 2.533, 19.722], [1.638, 2.36, 15.34], [9.733, 7.534, 11.712], [2.213, 0.129, 16.408], [0.976, 6.227, 16.066], [7.858, 3.439, 14.475], [9.783, 1.634, 16.168], [9.64, 7.594, 19.673], [8.517, 1.421, 14.108], [0.126, 9.927, 11.513], [6.719, 8.224, 13.828], [3.412, 3.196, 14.484], [6.221, 9.694, 12.266], [1.143, 10.016, 14.574], [6.388, 4.812, 13.646], [0.87, 7.049, 14.046], [2.788, 5.26, 15.086], [8.852, 9.217, 13.953], [7.998, 4.695, 16.551], [2.76, 6.197, 13.01], [9.385, 6.85, 16.82]]}, "structure_after_r2SCAN": {"cell_angstrom": [10.5, 10.5, 29.0], "elements": "Si O Si O O Si Si O Si O O O O Si O Si O O O O Si O Si O O Si Si Si O O O O Si O O Si O O O Si O O O Si O Si O O O O O O O Si Si O O O O O O O Si Si Si O Si O O Si O O O Hf O O O Hf Hf O Hf O O O O O O O O O O Hf O O O Hf O O O Hf O O O O O Hf O O O Hf O Hf O Hf Hf O Hf O O O O O Hf Hf O Hf Hf O O O Hf O Hf Hf O O Hf O O O Hf O Hf Hf O O Pr Eu O O O Eu O Eu Eu O O Eu O O O Pr Eu O", "tags": "00001100011011111111101000011110101011010100110101001100111000000000110012211121221212212221111111212211222122122122121112221111221221122122211111111111111111111111", "positions_angstrom": [[4.75, 7.036, 8.459], [2.42, 5.132, 5.713], [0.911, 1.338, 5.978], [9.968, 1.146, 5.209], [4.342, 2.339, 10.779], [7.173, 5.503, 9.129], [4.015, 5.354, 6.091], [6.361, 6.863, 8.669], [9.177, 10.267, 5.642], [10.062, 8.29, 9.281], [7.902, 1.313, 12.078], [8.077, 5.046, 7.812], [1.93, 4.098, 12.685], [3.588, 1.024, 10.139], [6.032, 4.488, 9.861], [9.62, 8.864, 10.696], [3.337, 4.655, 9.991], [7.805, 6.425, 12.679], [4.246, 0.921, 8.683], [2.078, 8.803, 9.275], [1.894, 4.703, 9.224], [4.184, 5.686, 7.7], [3.128, 8.624, 10.518], [8.884, 2.545, 7.924], [4.571, 6.675, 5.303], [6.017, 2.934, 6.066], [1.333, 4.062, 6.307], [7.161, 0.149, 11.265], [2.358, 8.099, 11.826], [10.643, 4.266, 16.239], [3.805, 10.068, 10.826], [9.097, 10.41, 7.282], [8.988, 6.118, 11.665], [2.568, 8.235, 5.322], [1.97, 1.254, 10.3], [8.727, 3.839, 6.951], [8.187, 9.486, 10.639], [6.641, 0.873, 9.817], [7.56, 3.459, 5.861], [0.731, 2.783, 16.35], [10.188, 4.301, 6.313], [3.194, 7.613, 16.399], [1.618, 2.688, 5.472], [0.97, 7.788, 8.675], [1.396, 6.248, 8.977], [0.487, 1.021, 10.875], [4.386, 8.223, 7.399], [0.184, 2.184, 11.999], [6.209, 0.022, 7.318], [9.854, 0.973, 9.736], [0.701, 8.116, 7.14], [10.209, 9.089, 5.122], [0.838, 3.988, 10.217], [0.624, 3.81, 11.825], [6.171, 10.5, 5.688], [0.667, 1.459, 7.578], [8.335, 5.836, 10.209], [4.751, 4.371, 12.25], [4.156, 7.461, 9.924], [5.818, 1.536, 5.226], [7.659, 10.104, 5.112], [1.819, 3.884, 7.828], [4.148, 8.184, 5.776], [5.887, 1.155, 8.428], [1.2, 8.951, 5.836], [4.926, 4.071, 5.673], [9.696, 1.158, 8.168], [5.078, 9.391, 5.187], [9.885, 4.841, 12.135], [4.66, 3.955, 10.684], [1.77, 10.483, 5.848], [5.759, 2.565, 7.637], [4.799, 10.413, 18.076], [4.509, 2.697, 23.35], [0.508, 9.7, 21.762], [6.938, 6.233, 15.325], [9.532, 1.634, 19.256], [5.942, 9.743, 19.581], [7.174, 7.947, 22.248], [1.446, 2.421, 17.769], [4.511, 6.196, 23.349], [3.365, 0.948, 23.772], [9.894, 9.766, 18.048], [5.808, 7.945, 23.72], [1.55, 0.864, 20.127], [0.51, 6.199, 21.762], [5.759, 9.699, 21.764], [7.623, 0.59, 15.725], [0.556, 4.447, 23.717], [8.284, 2.697, 21.959], [8.287, 6.197, 21.957], [5.811, 10.45, 16.348], [7.15, 8.069, 20.052], [1.847, 7.863, 20.174], [6.917, 4.525, 20.108], [5.992, 6.347, 19.519], [2.089, 9.341, 18.162], [4.436, 1.077, 15.424], [8.615, 4.447, 23.77], [0.392, 5.919, 19.701], [5.756, 2.698, 21.763], [3.367, 7.948, 23.771], [4.706, 8.078, 19.61], [5.701, 8.687, 15.63], [0.505, 2.696, 21.759], [9.76, 2.696, 23.347], [3.364, 4.448, 23.775], [5.296, 4.282, 15.336], [5.806, 4.446, 23.72], [9.763, 9.696, 23.35], [7.003, 1.0, 20.109], [9.76, 6.196, 23.347], [0.558, 0.948, 23.719], [8.718, 0.816, 17.48], [1.924, 4.447, 22.246], [3.037, 9.698, 21.96], [4.818, 6.317, 15.738], [5.759, 6.196, 21.762], [1.656, 6.209, 18.22], [7.307, 9.73, 17.94], [1.698, 4.396, 20.182], [8.617, 0.949, 23.774], [4.511, 9.697, 23.349], [7.174, 0.947, 22.249], [7.634, 2.606, 17.748], [0.739, 9.507, 19.588], [8.601, 7.996, 18.167], [4.939, 6.8, 13.751], [3.034, 2.698, 21.961], [3.038, 6.196, 21.96], [7.894, 2.833, 19.657], [5.807, 0.949, 23.721], [1.923, 0.946, 22.245], [3.139, 7.582, 18.406], [7.407, 6.375, 18.166], [8.286, 9.698, 21.966], [1.925, 7.947, 22.246], [4.699, 6.107, 17.981], [8.616, 7.944, 23.774], [0.558, 7.948, 23.718], [7.173, 4.447, 22.246], [9.693, 4.251, 19.384], [0.504, 8.789, 13.337], [0.75, 2.67, 19.634], [1.833, 2.359, 15.258], [9.873, 7.526, 11.632], [2.471, 0.194, 16.307], [1.201, 6.294, 16.011], [8.18, 3.455, 14.517], [10.044, 1.64, 16.189], [9.883, 7.716, 19.625], [8.855, 1.422, 14.035], [0.222, 9.957, 11.437], [6.928, 8.266, 13.774], [3.661, 3.168, 14.389], [6.243, 9.77, 12.243], [1.411, 10.0, 14.47], [6.652, 4.736, 13.614], [1.048, 7.028, 13.934], [3.04, 5.313, 15.022], [9.139, 9.261, 13.757], [8.283, 4.793, 16.569], [2.986, 6.194, 12.913], [9.602, 6.928, 16.851]]}, "notes_on_the_results": {"known_limit": "Where our DFT code holds a lanthanide's 4f shell in the core, it uses pslibrary's PAW files with an added f projector. That projector was set by agreement with VASP, so a repeat in VASP isn't wholly independent. "}, "run_times": ["melt and quench of 2 cells with the learned potential PET-MAD, 64 runs (164 atoms): 2,054 to 5,279 s each on 4 vCPUs (AMD EPYC, Intel Xeon).", "r²SCAN relaxation in VASP, 128 runs (164 atoms): 1,186 to 5,922 s each on 16 vCPUs (AMD EPYC, Intel Xeon).", "HSE06 single point in VASP, 4 runs (164 atoms): 1,214 to 2,394 s each on 16 vCPUs (AMD EPYC)."]}